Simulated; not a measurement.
{"film": "amorphous InGaZnO₄ (cooled at 270 K/ps)", "defect": "one added Cl", "method": "Plane-wave PAW DFT in our DFT code, at the one k-point (¼, ¼, ¼) and at the film's own fixed lattice. r²SCAN found the structures, with the middle of a smooth cutoff at 330 eV in the searches and then at 540 eV. HSE06, DD-PBE0 and HISS are single points at those structures, at 510 eV. DD-PBE0 has 1/ε∞ = 0.279 of exact exchange, by the film's calculated ε∞, and HISS is a double range-separated hybrid. An even number of electrons was relaxed without spin, and then tested for a lower magnetic state in r²SCAN, but not in the hybrids. \"HSE06, relaxed\" is no single point, but has each structure converged again in HSE06. At each charge DFT relaxed starting structures about the site. Where a first round of those gave a form of the wanted sort, with an even number of electrons, a learned potential proposed more. The lowest form of that sort was taken, which needn't be the lowest in the cell. Where hops were searched, it then settled, step by step, into any lower minimum that it reaches with its charge kept, either over less than 0.2 eV or, if that minimum is no hop away, by a way no higher than its lowest hop. The film wasn't annealed about it. Only the ion Cl⁻ was searched, between the film's atoms or in the place of an O that it pushes out. The first starts lay within about 3.5 Å of the chosen O, and were followed wherever they relaxed to. A formation energy has the Fermi level at the same method's conduction edge, counts Cl from ½Cl₂ at rest, and has Kumagai and Oba's correction for a charge's images. A site that has no such form, as one that traps nothing, has no value. Two sites that lead to one form count once. Each quantity is over the sites that have it in all the methods shown, if there are at least four, and a method that lacks over a fifth of its sites isn't shown. Any groups are by the metals about the defect's anion, or for a level or a filling about the O that was taken out.", "film's_making": "The film is modelled by 8 cubic, periodic and stoichiometric cells of 168 atoms, with no surface and no hydrogen of their own. A learned potential cooled each from a melt, at 270 K/ps from 1,900 to 700 K, at no pressure. r²SCAN relaxed the cells to zero pressure, though a cube keeps a shear stress of about 1 GPa, and aged them: it put a vacancy (neutral, and +2) or a proton at each O, or a hydride beside each metal atom, relaxed, undid that and relaxed again, and kept any form that was over 0.04 eV lower with no O–O or metal–metal bond. A wider search can still find lower ones. A sputtered or ALD film isn't made so, and its structure may differ.", "known_errors": {"levels": "At 30 sites of ten such defects in three compositions, r²SCAN's search was repeated with up to twice the starts and other random shakes. Of their 55 forms, 51 kept their energy within 0.05 eV. The other four differed by 0.3 to 0.5 eV (20 to 35% of r²SCAN's mean gap), two each way, so a search can miss a lower form. In cells four times as large, relaxed again in r²SCAN at the lower cutoff and with no new search, 55 formation energies moved by 0.13 eV, and 39 levels by 0.12 (root mean squares; both about 9% of that gap). Those of charged added O, of two holes and of two trapped electrons moved by up to 0.5. At the same structures, 16 r²SCAN levels differed in VASP by 0.04 eV, and 47 formation energies by 0.08 (root mean squares; 3 and 6% of that gap)."}, "lab_check": {"levels": "No energy or level of this defect in an amorphous film was compared with a measurement, so those and their trends with composition are unchecked. In crystals, the enthalpies of making ZnCl₂, GaCl₃ and InCl₃ from their metals' oxides and Cl₂, with O₂ given off, were compared with measured ones, at 298 K and with r²SCAN's harmonic modes. HSE06's were 0.06 eV off for each Cl (a root mean square; 25% of these small enthalpies), within our bar of 0.2 eV, r²SCAN's 28%, DD-PBE0's 24% and HISS's 9%. HSE06's changes between metals were off by 12% of the measured changes, within our bar of 50%. None has dispersion, which would lower these open crystals, so errors may cancel there. HSE06's gap of amorphous InGaZnO₄ is 21% under measured ones, and DD-PBE0's and HISS's are 8 to 9% over."}, "density_g/cm³": 5.75, "sites": "8 in 8 cells, each an O that was chosen at random, apart from its cell's others", "of_which_are_in_a_lower_form_of_their_cell,_to_which_the_defect_led,_and_needn't_be_typical": 2, "of_which_had_their_hops_searched,_and_so_could_settle_lower": 7, "mean_gap_eV": {"r²SCAN": 1.3, "HSE06": 2.42, "DD-PBE0": 3.4, "HISS": 3.31, "HSE06, relaxed": 2.49}, "the formation energy at charge −1, in eV": {"sites": 8, "mean": {"r²SCAN": -1.33, "HSE06": -1.2, "DD-PBE0": -1.68, "HISS": -1.8, "HSE06, relaxed": -1.24}, "standard_deviation": {"r²SCAN": 0.49, "HSE06": 0.46, "DD-PBE0": 0.45, "HISS": 0.44, "HSE06, relaxed": 0.45}, "least": {"r²SCAN": -2.0, "HSE06": -1.76, "DD-PBE0": -2.22, "HISS": -2.42, "HSE06, relaxed": -1.79}, "most": {"r²SCAN": -0.58, "HSE06": -0.47, "DD-PBE0": -0.95, "HISS": -1.05, "HSE06, relaxed": -0.52}}}